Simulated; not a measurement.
{"formula": "Sr2Pt6SnSi", "space_group": "C2/m", "property": "Mössbauer parameters", "of": {"nucleus": "119Sn"}, "method": {"name": "r²SCAN", "program": "dft", "known_error": "In our tests its isomer shifts missed 27 measured ones by 0.12 mm/s on average, and its splittings were typically a quarter off, and too large for tin(II)."}, "notes": ["The parameters are for atoms at rest. Velocities are for the γ ray of 23.87 keV. The splitting has the sign of eQVzz, for the excited level's tabulated quadrupole moment Q of −132 mb (Stone, IAEA, INDC(NDS)-0833, 2021).", "The isomer shift is against CaSnO₃ or SnO₂, from the density at the nucleus by a straight line that is fitted to the measured shifts of 27 sites. How well it ranks similar crystals hasn't been tested.", "Spin–orbit coupling is left out, which can move the gradients at and beside Pt and Sn. In our tests it moved some heavy elements' by next to nothing, and Bi's in Bi₂Se₃ by over half."], "structure": {"cell": {"a": 12.008, "b": 5.597, "c": 8.379, "beta": 129.94}, "sites": [["Sr", "4i", 0.2525, 0, 0.7995], ["Pt", "4i", 0.2545, 0, 0.3801], ["Pt", "8j", 0.0245, 0.2499, 0.2907], ["Sn", "2a", 0, 0, 0], ["Si", "2d", 0, 0.5, 0.5]], "relaxed_in": "r²SCAN", "starting_structure": "a calculated one from the Alexandria database"}, "values": {"sites": {"Sn": {"isomer_shift_mm_per_s": 1.5, "quadrupole_splitting_mm_per_s": 1.43, "Vzz_1e21_V_per_m2": -17.1, "asymmetry": 0.14, "Vzz_axis": "at 30° to its shortest bond (to Pt)"}}}, "ground_state": {"method": "r²SCAN", "program": "dft", "energy_above_hull_meV_per_atom": 84, "magnetic_order": "none"}, "notes_on_the_results": {"notes": ["By Löwdin's projections, Sn's valence shell holds 1.31 s and 2.84 p electrons, of which the p orbital along the axis of Vzz holds 1.04 electrons, and the two across it 0.90 each on average. These counts move charge from anions to cations, so they compare only between sites with like neighbours, and to about 0.03 electron. In our tests an imbalance of under 0.2 electron followed the gradient poorly. In a few test crystals an s electron was worth about +3.6 mm/s of shift, and a p electron −0.4."]}, "run_times": {"this_property": ["r²SCAN single point with electric field gradients, 2 runs (10 atoms): 19 s (900 k-points) and 43 s (2,025 k-points) on 16 vCPUs (Intel Xeon).", "r²SCAN single point (10 atoms, 486 k-points): 26 s on 16 vCPUs (Intel Xeon).", "Together these used 23 vCPU-minutes."]}}